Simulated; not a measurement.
{"formula": "Lu5Ge3", "space_group": "P6_3/mcm", "property": "optical response and colour of a metal", "method": {"name": "r²SCAN", "program": "dft", "known_error": "In our tests on 21 metals, its reflectance near 633 nm missed the measured one by 4 percentage points in the median, but by 19 to 28 in copper, TiN and AuAl₂, and in an earlier test by 38 in VN."}, "notes": ["The spectrum is that of independent particles, without local fields or spin–orbit coupling. The free electrons' damping isn't calculated, but taken as 0.1 eV. The transitions between bands are smeared by 0.1 eV, and their lifetimes, which would smooth peaks and dips, are left out.", "A reflectance is a flat surface's at normal incidence, and the colour is that of its mirror reflection in daylight. They and ε are means over polarisations. The film is free-standing and has that mean ε, and the sunlight is AM1.5G. The sphere is far smaller than the wavelength, and a value for a range is a mean over photon energy.", "The lowest plasmon is taken as the first energy at which ε₁ rises through zero with an ε₂ under 2, or under 5 if that zero is sharp. The strongest peak of energy loss can lie far higher. Over 8 eV ε₁ often grazes zero, so the plasmon can be many eV wide, and another zero could have counted. Its energy hasn't been tested against measurement."], "structure": {"cell": {"a": 8.242, "c": 6.189}, "sites": [["Lu", "4d", "1/3", "2/3", 0], ["Lu", "6g", 0.2412, 0, 0.25], ["Ge", "6g", 0.6065, 0, 0.25]], "relaxed_in": "r²SCAN", "starting_structure": "a calculated one from the Materials Project"}, "values": {"unscreened_plasma_energy_of_free_electrons_eV": 2.06, "least_unscreened_plasma_energy_over_polarisations_eV": 1.99, "polarisation_of_plasmon_and_onset": "none, as they are those of the mean ε", "lowest_plasmon_eV": 15.61, "interband_onset_eV": null, "reflectance_percent": {"450 nm": 47, "550 nm": 49, "633 nm": 49, "650 nm": 49}, "permittivity_at_633_nm": {"ε1": 9.9, "ε2": 21}, "interband_ε2": {"0.5 eV": 23, "0.75 eV": 18, "1 eV": 18, "1.25 eV": 17, "1.5 eV": 18, "2 eV": 21, "3 eV": 16, "5 eV": 7.1}, "colour_CIELAB": {"L*": 75, "a*": 1, "b*": 1, "C*": 1}, "sunlight_absorbed_by_an_opaque_piece_percent": 52, "daylight_through_a_10_nm_film_percent": 23, "width_of_hyperbolic_range_eV": 0.0, "absorption_of_a_small_sphere_in_water_um2_per_um3": {"400 to 700 nm": 13, "700 to 1350 nm": 4.7}, "mean_interband_ε2_from_800_to_2500_nm": 18}, "ground_state": {"method": "r²SCAN", "program": "dft", "energy_above_hull_meV_per_atom": 0, "magnetic_order": "none"}, "notes_on_the_results": {"notes": ["The free electrons' plasma energy is 2.06 eV (2.0 across c and 2.2 along c). The mean ε₁ first rises through zero at 0.55 eV, but with an ε₂ of 21 that is too damped to count as a plasmon. The lowest zero that is sharp, or has little loss, is the plasmon at 15.61 eV.", "Up to 8 eV, the mean ε₂ of the transitions between bands has a local peak of 9.3 at 6.0 eV. It is already over 1 at 0.3 eV, the lowest energy that is looked at, so no onset is given. A clear window, in which it stays under 1 just above the plasmon, is looked for only where the plasmon lies under 5 eV.", "At 633 nm, depending on the polarisation, it reflects 48% across c and 52% along c, a contrast of 3 points by the unrounded values.", "The absorption of a small sphere of it in water has no strong, clear peak between 0.5 and 5 eV, but rises to 57 μm² per μm³ by 5 eV. The sphere's plasmon needs ε₁ near −3.5 and a small ε₂.", "From 3.92 eV to 4.70 eV, ε₁ is negative for one polarisation and positive for another, and that is the widest of several such stretches. But to count as hyperbolic it has to be larger in size than ε₂ in both, and no such range is 0.05 eV wide. Within that stretch it comes nearest at 4.20 eV, where ε is 1.8 + 8.2i across c and −2.4 + 7.1i along c."]}, "run_times": {"this_property": ["r²SCAN single point with independent-particle optics (16 atoms, 189 k-points, 321 bands, k·p interpolation between the k-points): 3.4 min on 4 vCPUs (AMD EPYC)."]}}